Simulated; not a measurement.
{"formula": "BaSrYWO6", "space_group": "P-1", "property": "magnetic ground state among collinear orders", "method": {"name": "r²SCAN+U (U = 3 eV on W)", "program": "dft", "known_error": "On oxides and halides with a U in our tests, it told rightly whether a magnet has a net moment or is an antiferromagnet in 158 of 184, missed measured ordered moments by 0.3 μB on average, and gave an order to 10 of 11 that really have none. Its competing phases and elements may have used one too. Put on one zero, their energies agreed within 0.13 meV per atom in nine of ten, but about one magnetic run in fifty ended in another state."}, "notes": ["The moments are spins alone, and a site's is that within a sphere whose radius is about 0.4 of its atom's shortest bond. That holds only a third to three quarters of a 4d or 5d ion's spin.", "A label such as W2 counts that element's sites, in the structure's order.", "The values with spin–orbit coupling rest on a further run, with no atom moved and the spins started along c. All the others leave it out.", "The gap in r²SCAN+U may be too narrow, but a U on Mo or W can also open a gap in a crystal that is really a metal.", "The magnetic orders were compared without spin–orbit coupling, which is strong on W, and can change which is lowest.", "A U can give moments to a compound with one d electron that really has none, as it does the metal SrVO₃, and VO₂, whose ions really pair."], "caution": "Some of these results are doubtful; see the notes after them.", "values": {"magnetic_order": "antiferromagnetic", "kind_of_order_is_decided_in_this_method": true, "net_moment_μB_per_formula_unit": 0.0, "site_moments_μB": {"W2": [0.43, -0.43], "W1": [0.42, -0.42]}, "with_spin_orbit": {"sizes_of_spin_moments_μB": {"W": 0.41}}, "without_it_on_the_same_k_points": {"sizes_of_spin_moments_μB": {"W": 0.43}}, "list_of_orders": [{"order": "the ground state's order (spins opposed in half of the W2–W2 pairs at 5.88 Å and half of the W1–W2 pairs at 5.89 Å)", "energy_meV_per_magnetic_atom": -0.8}, {"order": "spins opposed in half of the W2–W2 pairs at 5.88 Å and all of the W1–W2 pairs at 5.89 Å", "energy_meV_per_magnetic_atom": -0.5}, {"order": "parallel spins", "energy_meV_per_magnetic_atom": 0}, {"order": "spins opposed in all of the W2–W2 pairs at 5.88 Å and half of the W1–W2 pairs at 5.89 Å", "energy_meV_per_magnetic_atom": 1.2}]}, "structure": {"cell": {"a": 5.879, "b": 5.874, "c": 8.397, "alpha": 90.49, "beta": 90.01, "gamma": 90.19}, "sites": [["Ba", "2i", 0.0113, 0.4962, 0.2524], ["Sr", "2i", 0.4807, 1.005, 0.7522], ["Y", "1a", 0, 0, 0], ["Y", "1h", 0.5, 0.5, 0.5], ["W", "1b", 0, 0, 0.5], ["W", "1e", 0.5, 0.5, 0], ["O", "2i", 0.0382, 0.0356, 0.7375], ["O", "2i", 0.2131, 0.7366, 0.512], ["O", "2i", 0.2421, 0.7002, 0.9894], ["O", "2i", 0.2591, 0.1975, 0.4641], ["O", "2i", 0.2985, 0.2266, 0.0363], ["O", "2i", 0.5201, 0.5554, 0.2374]], "relaxed_in": "r²SCAN+U (U = 3 eV on W)", "starting_structure": "a calculated one from the Materials Project"}, "ground_state": {"method": "r²SCAN+U", "program": "dft", "energy_above_hull_meV_per_atom": 28}, "notes_on_the_results": {"notes": ["By their coarse meshes of k-points, the list's energies can be several meV off.", "The lowest calculated mixture of competing phases rests on the fitted energy of W, with which that metal's compounds are usually off by 0.1 eV for each of its atoms, and seldom by over 0.3. Alloys and other metal-rich compounds of W are left out in r²SCAN+U, and one of them might lower the mixture.", "Spins are opposed in half of the W1–W1 pairs at 5.88 Å and in half of the W2–W2 pairs at 5.88 Å. The spins form alternating (1 0 −1) layers, 4.8 Å apart.", "This is the lowest state found from 13 collinear starts. The list's distances and energies, per W, are from rougher runs with fewer k-points, on the structure relaxed from parallel spins. With the full k-points, and relaxed only where that promised a gain, this state lies 0.8 meV per W below parallel spins. Relaxing this order promised next to no gain, so its structure is the one to which the parallel start relaxed. The list leaves out further states, from +0.5 up.", "The electrons with a U may settle in several states, and this is the lowest that a search found in this cell."]}}